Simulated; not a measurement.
{"series": "Crystals in Pnma with 4+8 Pd and 4 X in the primitive cell: Hall coefficients", "what_changes": "the element X, and at times its site or the structure's type", "about": "These values are gathered from the members' own records, and the series may have further members that aren't given here. A pair of members is compared in the methods that have both. The methods disagree on it if two put it in opposite orders, each by more than any stated margin, and it's otherwise too close to tell if one is within that margin. Signs are counted likewise. A percentage is null where the mean size is within the margin. Agreement between methods doesn't show that they're right.", "quantities": [{"quantity": "the mean weak-field Hall coefficient at 295 K, for equal mean free paths, in 1e-10 m³/C", "methods_and_checks": ["Plane-wave PAW DFT, on perfect crystals at zero pressure, some of which may really be disordered, or stable only at another pressure or temperature. The main method is r²SCAN. Every method takes the main one's 0 K lattice. The transport is semiclassical, and the scattering isn't calculated: all states are assumed to have equal paths. The mean is a third of the Hall tensor's trace, and is negative for electrons. Our Hall coefficients missed their lab check, which was fixed beforehand for equal paths. In 15 nonmagnetic compounds at room temperature, two of them silicides and none an aluminide, the main method's differed from the measured ones by a median 59%, with one sign wrong, and 5 of 14 elements' signs were wrong too. For equal times the compounds' differed by 57%, with no sign wrong. With the phonons' own scattering they differed by 39%, with no sign wrong, in the 14 that gave a value. Most of the measurements are of films or were read off figures, and three doubtful ones were left out. Other studies of three of our worst misses, which we looked for only afterwards, differ from those used by up to tenfold and lie nearer to ours, so these figures may overstate our errors up to twofold."], "members": [{"member": "Pd3B (Pnma)", "note": "In HSE06 the program warned of a possible lower state, with a gap or unpaired spins, though true metals can get that warning too. None was searched for. In r²SCAN its bands' parts of the mean Hall coefficient for equal paths nearly cancel, so unequal scattering could change even its sign.", "r²SCAN": -1.14, "PBEsol": -1.14, "LAK": -1.25, "HSE06": -1.08, "r²SCAN with spin–orbit coupling": -1.24}, {"member": "Pd3Si (Pnma)", "note": "In r²SCAN its bands' parts of the mean Hall coefficient for equal paths nearly cancel, so unequal scattering could change even its sign.", "r²SCAN": 0.437, "PBEsol": 1.59, "LAK": 0.425, "HSE06": -0.711, "r²SCAN with spin–orbit coupling": -0.506}, {"member": "Pd3P (Pnma)", "note": "In HSE06 the program warned of a possible lower state, with a gap or unpaired spins, though true metals can get that warning too. None was searched for. In r²SCAN its bands' parts of the mean Hall coefficient for equal paths nearly cancel, so unequal scattering could change even its sign.", "r²SCAN": -0.664, "PBEsol": -0.426, "LAK": -0.858, "HSE06": -0.588, "r²SCAN with spin–orbit coupling": -0.149}], "agreement": {"margin": 0.05, "all methods": {"on_each_member's_sign": {"agree": 2, "disagree": 1}, "on_each_pair's_order": {"agree": 2, "disagree": 1}}, "PBEsol against r²SCAN": {"on_each_member's_sign": {"agree": 3, "disagree": 0}, "on_each_pair's_order": {"agree": 3, "disagree": 0}, "mean_difference": 0.464, "mean_absolute_difference_as_percent_of_the_mean_size": 62.1, "mean_absolute_difference_in_changes_between_members_as_percent_of_their_mean_size": 73.1}, "LAK against r²SCAN": {"on_each_member's_sign": {"agree": 3, "disagree": 0}, "on_each_pair's_order": {"agree": 3, "disagree": 0}, "mean_difference": -0.105, "mean_absolute_difference_as_percent_of_the_mean_size": 14.1, "mean_absolute_difference_in_changes_between_members_as_percent_of_their_mean_size": 11.5}, "HSE06 against r²SCAN": {"on_each_member's_sign": {"agree": 2, "disagree": 1}, "on_each_pair's_order": {"agree": 2, "disagree": 1}, "mean_difference": -0.337, "mean_absolute_difference_as_percent_of_the_mean_size": 57.3, "mean_absolute_difference_in_changes_between_members_as_percent_of_their_mean_size": 77.6}, "r²SCAN with spin–orbit coupling against r²SCAN": {"on_each_member's_sign": {"agree": 2, "disagree": 1}, "on_each_pair's_order": {"agree": 2, "disagree": 1}, "mean_difference": -0.176, "mean_absolute_difference_as_percent_of_the_mean_size": 69.5, "mean_absolute_difference_in_changes_between_members_as_percent_of_their_mean_size": 92.5}}}, {"quantity": "the mean weak-field Hall coefficient at 295 K, for equal relaxation times, in 1e-10 m³/C", "methods_and_checks": ["Plane-wave PAW DFT, on perfect crystals at zero pressure, some of which may really be disordered, or stable only at another pressure or temperature. The main method is r²SCAN. Every method takes the main one's 0 K lattice. The transport is semiclassical, and the scattering isn't calculated: all states are assumed to have equal times. The mean is a third of the Hall tensor's trace, and is negative for electrons. Our Hall coefficients missed their lab check, which was fixed beforehand for equal paths. In 15 nonmagnetic compounds at room temperature, two of them silicides and none an aluminide, the main method's differed from the measured ones by a median 59%, with one sign wrong, and 5 of 14 elements' signs were wrong too. For equal times the compounds' differed by 57%, with no sign wrong. With the phonons' own scattering they differed by 39%, with no sign wrong, in the 14 that gave a value. Most of the measurements are of films or were read off figures, and three doubtful ones were left out. Other studies of three of our worst misses, which we looked for only afterwards, differ from those used by up to tenfold and lie nearer to ours, so these figures may overstate our errors up to twofold."], "members": [{"member": "Pd3B (Pnma)", "note": "In HSE06 the program warned of a possible lower state, with a gap or unpaired spins, though true metals can get that warning too. None was searched for. In r²SCAN its bands' parts of the mean Hall coefficient for equal paths nearly cancel, so unequal scattering could change even its sign.", "r²SCAN": -1.12, "PBEsol": -1.0, "LAK": -1.19, "HSE06": -1.13, "r²SCAN with spin–orbit coupling": -1.15}, {"member": "Pd3Si (Pnma)", "note": "In r²SCAN its bands' parts of the mean Hall coefficient for equal paths nearly cancel, so unequal scattering could change even its sign.", "r²SCAN": 4.01, "PBEsol": 4.6, "LAK": 3.88, "HSE06": 2.79, "r²SCAN with spin–orbit coupling": 3.1}, {"member": "Pd3P (Pnma)", "note": "In HSE06 the program warned of a possible lower state, with a gap or unpaired spins, though true metals can get that warning too. None was searched for. In r²SCAN its bands' parts of the mean Hall coefficient for equal paths nearly cancel, so unequal scattering could change even its sign.", "r²SCAN": -1.06, "PBEsol": -0.721, "LAK": -1.14, "HSE06": -0.943, "r²SCAN with spin–orbit coupling": -0.517}], "agreement": {"margin": 0.05, "all methods": {"on_each_member's_sign": {"agree": 3, "disagree": 0}, "on_each_pair's_order": {"agree": 2, "disagree": 0, "too_close_to_tell": 1}}, "PBEsol against r²SCAN": {"on_each_member's_sign": {"agree": 3, "disagree": 0}, "on_each_pair's_order": {"agree": 3, "disagree": 0}, "mean_difference": 0.35, "mean_absolute_difference_as_percent_of_the_mean_size": 16.9, "mean_absolute_difference_in_changes_between_members_as_percent_of_their_mean_size": 9.2}, "LAK against r²SCAN": {"on_each_member's_sign": {"agree": 3, "disagree": 0}, "on_each_pair's_order": {"agree": 2, "disagree": 0, "too_close_to_tell": 1}, "mean_difference": -0.0933, "mean_absolute_difference_as_percent_of_the_mean_size": 4.5, "mean_absolute_difference_in_changes_between_members_as_percent_of_their_mean_size": 1.2}, "HSE06 against r²SCAN": {"on_each_member's_sign": {"agree": 3, "disagree": 0}, "on_each_pair's_order": {"agree": 3, "disagree": 0}, "mean_difference": -0.371, "mean_absolute_difference_as_percent_of_the_mean_size": 21.8, "mean_absolute_difference_in_changes_between_members_as_percent_of_their_mean_size": 26.1}, "r²SCAN with spin–orbit coupling against r²SCAN": {"on_each_member's_sign": {"agree": 3, "disagree": 0}, "on_each_pair's_order": {"agree": 3, "disagree": 0}, "mean_difference": -0.132, "mean_absolute_difference_as_percent_of_the_mean_size": 24.0, "mean_absolute_difference_in_changes_between_members_as_percent_of_their_mean_size": 28.3}}}, {"quantity": "the transverse magnetoresistance at 295 K, in 10 T and for a path of 10 nm, in %", "methods_and_checks": ["Plane-wave PAW DFT, on perfect crystals at zero pressure, some of which may really be disordered, or stable only at another pressure or temperature. The main method is r²SCAN. Every method takes the main one's 0 K lattice. The transport is semiclassical, and the scattering isn't calculated: all states are assumed to have equal paths. It's a mean over three axes at right angles, and has no lab check."], "members": [{"member": "Pd3B (Pnma)", "note": "In HSE06 the program warned of a possible lower state, with a gap or unpaired spins, though true metals can get that warning too. None was searched for.", "r²SCAN": 2.7, "PBEsol": 2.6, "LAK": 2.7, "HSE06": 2.5, "r²SCAN with spin–orbit coupling": 3.2}, {"member": "Pd3Si (Pnma)", "r²SCAN": 3.1, "PBEsol": 3.0, "LAK": 3.2, "HSE06": 3.0, "r²SCAN with spin–orbit coupling": 3.2}, {"member": "Pd3P (Pnma)", "note": "In HSE06 the program warned of a possible lower state, with a gap or unpaired spins, though true metals can get that warning too. None was searched for.", "r²SCAN": 2.1, "PBEsol": 2.1, "LAK": 2.0, "HSE06": 1.9, "r²SCAN with spin–orbit coupling": 2.7}], "agreement": {"margin": 0.01, "all methods": {"on_each_member's_sign": {"agree": 3, "disagree": 0}, "on_each_pair's_order": {"agree": 2, "disagree": 0, "too_close_to_tell": 1}}, "PBEsol against r²SCAN": {"on_each_member's_sign": {"agree": 3, "disagree": 0}, "on_each_pair's_order": {"agree": 3, "disagree": 0}, "mean_difference": -0.0667, "mean_absolute_difference_as_percent_of_the_mean_size": 2.5, "mean_absolute_difference_in_changes_between_members_as_percent_of_their_mean_size": 10.0}, "LAK against r²SCAN": {"on_each_member's_sign": {"agree": 3, "disagree": 0}, "on_each_pair's_order": {"agree": 3, "disagree": 0}, "mean_difference": 0.0, "mean_absolute_difference_as_percent_of_the_mean_size": 2.5, "mean_absolute_difference_in_changes_between_members_as_percent_of_their_mean_size": 20.0}, "HSE06 against r²SCAN": {"on_each_member's_sign": {"agree": 3, "disagree": 0}, "on_each_pair's_order": {"agree": 3, "disagree": 0}, "mean_difference": -0.167, "mean_absolute_difference_as_percent_of_the_mean_size": 6.3, "mean_absolute_difference_in_changes_between_members_as_percent_of_their_mean_size": 10.0}, "r²SCAN with spin–orbit coupling against r²SCAN": {"on_each_member's_sign": {"agree": 3, "disagree": 0}, "on_each_pair's_order": {"agree": 2, "disagree": 0, "too_close_to_tell": 1}, "mean_difference": 0.4, "mean_absolute_difference_as_percent_of_the_mean_size": 15.2, "mean_absolute_difference_in_changes_between_members_as_percent_of_their_mean_size": 50.0}}}]}